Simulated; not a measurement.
{"formula": "TlPbVCl6", "space_group": "P312", "property": "magnetic ground state among collinear orders", "method": {"name": "r²SCAN+U+rVV10 (U = 1 eV on V)", "program": "dft", "known_error": "On oxides and halides with a U in our tests, it told rightly whether a magnet has a net moment or is an antiferromagnet in 158 of 184, missed measured ordered moments by 0.3 μB on average, and gave an order to 10 of 11 that really have none. Its competing phases and elements may have used any of our builds. Put on one zero, their energies agreed within 0.13 meV per atom in nine of ten, but about one magnetic run in fifty ended in another state."}, "notes": ["The moments are spins alone, and a site's is that within a sphere whose radius is about 0.4 of its atom's shortest bond.", "The values with spin–orbit coupling rest on a further run, with no atom moved and the spins started along c. All the others leave it out.", "In our tests on five chlorides and bromides, the gap in r²SCAN with a U was up to 1.5 eV too narrow."], "caution": "Some of these results are doubtful; see the notes after them.", "structure": {"cell": {"a": 6.998, "c": 6.367}, "sites": [["Tl", "1a", 0, 0, 0], ["Pb", "1d", "1/3", "2/3", 0.5], ["V", "1f", "2/3", "1/3", 0.5], ["Cl", "6l", 0.3926, 0.0506, 0.7205]], "relaxed_in": "r²SCAN+U+rVV10 (U = 1 eV on V)", "starting_structure": "a calculated one from the Alexandria database"}, "values": {"magnetic_order": "ferromagnetic", "kind_of_order_is_decided_in_this_method": false, "net_moment_μB_per_formula_unit": 2.0, "magnetisation_T": 0.086, "site_moments_μB": {"V": 1.76}, "with_spin_orbit": {"sizes_of_spin_moments_μB": {"V": 1.76}, "net_spin_moment_μB_per_formula_unit": 2.0}, "without_it_on_the_same_k_points": {"sizes_of_spin_moments_μB": {"V": 1.76}, "net_spin_moment_μB_per_formula_unit": 2.0}, "list_of_orders": [{"order": "spins opposed in all of the V–V pairs at 6.37 Å and none at 7.00 Å", "energy_meV_per_magnetic_atom": -0.1}, {"order": "parallel spins", "energy_meV_per_magnetic_atom": 0}, {"order": "spins opposed in all of the V–V pairs at 6.37 Å and 2/3 at 7.00 Å", "energy_meV_per_magnetic_atom": 1.2}, {"order": "spins opposed in half of the V–V pairs at 6.37 Å and 2/3 at 7.00 Å", "energy_meV_per_magnetic_atom": 1.3}]}, "ground_state": {"method": "r²SCAN+U+rVV10", "program": "dft", "energy_above_hull_meV_per_atom": 67}, "notes_on_the_results": {"notes": ["By their coarse meshes of k-points, the list's energies can be several meV off.", "The magnetic order is undecided, since the lowest states are too close to rank with confidence. One of them has opposed spins and no net moment, and the values are for another.", "No state is clearly lower than this one, of those found from six collinear starts. The list's distances and energies, per V, are from rougher runs with fewer k-points, on the structure relaxed from parallel spins. With the full k-points, and relaxed only where that promised a gain, the best other state lies 0.1 meV per V lower. That is so slight that parallel spins are shown by convention. The gap depends on the order: in r²SCAN+U+rVV10 and on the same k-points, another state, with opposed spins and no net moment, has a gap that is 0.13 eV wider. The list leaves out further states, from +1.4 up.", "The electrons with a U may settle in several states, and this is the lowest that a search found in this cell."]}}